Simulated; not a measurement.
{"title": "The resistivity that dilute As adds to Nb", "method": "Plane-wave PAW DFT in our DFT code, at 570 eV with a Fermi–Dirac smearing of 0.1 eV. In a small cell of 64 sites, r²SCAN relaxed each defect from one or more shaken starts with no symmetry, and the lowest end was searched for lower electronic and magnetic states in each functional but LAK, which is run without spin, and only where r²SCAN finds no moment. A moment that gains under 0.01 eV is dropped. That form, and up to two within 0.2 eV of it, were then relaxed with their symmetry held in a large cell of 216 sites at the crystal's own lattice, which chose between them. The resistivity is that of a lone defect in the infinite metal, to all orders in the large cell's self-consistent potential (on 4×4×4 k-points), and is averaged over its equivalent sites and orientations. One at.% is one defect for each 100 of the crystal's atoms. PBEsol, RPBE and LAK take the same structure, scaled to their own volume of the crystal. It's the cold, dilute limit, with no phonons, clusters or Kondo effect, and with no spin–orbit coupling unless that is named.", "our tests": "In our r²SCAN tests on about ten symmetric defects in six good metals, a denser mesh or a smearing of 0.04 eV changed the resistivity by at most 2%, and a cell of half the size by at most 4% (or 5% for one very weak scatterer). On 28 impurities' places, about twice as many fresh starts of the same kinds found nothing lower by more than about 0.01 eV, but other kinds of start often did. The functionals' spread is no bound on the error. Where H, B, C, N, O, F, P, S, Cl or Ar stands for a host atom, it was also searched from farther off that site. That found a lower form or pair at about one site in five, as their records say. Other guests had that search only in a few roomy hosts. About 600 of the searched sites also had a wider search in VASP, which led to a still lower form or pair at about 4% of them, so some of the rest probably have one too.", "lab check": "This method passed its lab check on elemental metals. The main method differed from the measured residual resistivities of 67 solutes and vacancies, in 12 elemental metals, by 30% on average, where our limit for passing is 35%. The 6 vacancies were off by a factor of 1.6 on average (5 too high), and the 12 solutes in cobalt by a factor of 1.6 on average (11 too low). The worst was a magnetic solute, too low by a factor of 4.9 in r²SCAN, but within a quarter in three other functionals. The main method differed from 6 less certain values, among them Ru's only two, by a factor of 2.3 on average. We found no measurement for Rh, Ir or a compound.", "host": {"formula": "Nb", "structure": "bcc", "space group": "Im-3m (229)", "a, b and c in r²SCAN, Å": [3.304, 3.304, 3.304]}, "defects": [{"defect": "As on the Nb site", "the added resistivity in the dilute limit, in µΩ·cm per at.%, as a mean over directions": {"r²SCAN": 5.25, "PBEsol": 5.04, "RPBE": 5.26, "LAK": 5.63}, "the methods' range, as % of their mean": 11, "that resistivity from the small cell, in r²SCAN": {"relaxed": 5.18, "with the host's atoms left on their sites": 4.96}, "the relaxed defect, in r²SCAN": {"nearest atoms' distances from it, Å (and those of their sites in the perfect crystal)": ["8 Nb at 2.86 (2.86)", "6 Nb at 3.28 (3.30)"], "largest move of a host atom, Å": 0.02, "swelling of the crystal at a fixed number of sites, Å³, from the stress": -4.0, "Bader charge, e": -1.26}, "search": {"starts": 1}}], "series": ["The resistivity of As in place of an atom in conductors for wiring", "The resistivity of foreign atoms on the Nb site of Nb"], "structures, in r²SCAN": {"crystal": {"primitive vectors, Å": [[-1.6522, 1.6522, 1.6522], [1.6522, -1.6522, 1.6522], [1.6522, 1.6522, -1.6522]], "atoms, Å": ["Nb 0 0 0"], "supercell, in primitive vectors": [[6, 0, 0], [0, 6, 0], [0, 0, 6]]}, "As on the Nb site": {"place in the crystal, Å": [0.0, 0.0, 0.0], "nearest atoms, from there": ["As 0 0 0", "Nb 1.65 1.65 -1.65", "Nb -1.65 -1.65 1.65", "Nb 1.65 -1.65 1.65", "Nb -1.65 1.65 -1.65", "Nb -1.65 1.65 1.65", "Nb 1.65 1.65 1.65", "Nb 1.65 -1.65 -1.65", "Nb -1.65 -1.65 -1.65", "Nb 3.282 0 0", "Nb -3.282 0 0", "Nb 0 3.282 0", "Nb 0 0 3.282", "Nb 0 -3.282 0", "Nb 0 0 -3.282", "Nb 0 -3.299 3.299", "Nb 0 3.299 -3.299", "Nb -3.299 0 3.299", "Nb 3.299 3.299 0", "Nb 3.299 0 3.299", "Nb -3.299 3.299 0", "Nb 0 3.299 3.299", "Nb 0 -3.299 -3.299", "Nb 3.299 0 -3.299", "Nb 3.299 -3.299 0", "Nb -3.299 0 -3.299", "Nb -3.299 -3.299 0"]}}, "run_times": ["r²SCAN relaxation of the perfect crystal in our DFT code (1 atoms): 4 s on 8 vCPUs (AMD EPYC).", "r²SCAN relaxations from several starts, without symmetry, in our DFT code (64 atoms): 885 s on 16 vCPUs (AMD EPYC 9755).", "r²SCAN search for lower electronic states in our DFT code (64 atoms): 1,325 s on 16 vCPUs (AMD EPYC 9755).", "PBEsol stresses of the perfect crystal, for its volume, in our DFT code (1 atoms): 7 s on 8 vCPUs (AMD EPYC).", "PBEsol search for lower electronic states in our DFT code (64 atoms): 395 s on 16 vCPUs (AMD EPYC 9755).", "RPBE stresses of the perfect crystal, for its volume, in our DFT code (1 atoms): 7 s on 8 vCPUs (AMD EPYC).", "RPBE search for lower electronic states in our DFT code (64 atoms): 943 s on 16 vCPUs (Intel Xeon 6975P-C).", "r²SCAN relaxation in our DFT code (216 atoms): 173 s on 16 vCPUs (AMD EPYC 9R45).", "r²SCAN residual resistivity in our DFT code, 3 runs (64 to 216 atoms): 109 to 819 s each on 16 vCPUs (Intel Xeon, Intel Xeon 6975P-C).", "PBEsol residual resistivity in our DFT code (216 atoms): 1,381 s on 16 vCPUs (Intel Xeon Platinum 8259CL).", "RPBE residual resistivity in our DFT code (216 atoms): 1,189 s on 16 vCPUs (AMD EPYC 9755).", "LAK stresses of the perfect crystal, for its volume, in our DFT code (1 atoms): 10 s on 8 vCPUs (AMD EPYC).", "LAK residual resistivity in our DFT code (216 atoms): 1,574 s on 16 vCPUs (Intel Xeon Platinum 8259CL).", "r²SCAN single point on the perfect supercell in our DFT code, 2 runs (64 to 216 atoms): 40 to 60 s each on 16 vCPUs (AMD EPYC, Intel Xeon).", "PBEsol single point on the perfect supercell in our DFT code (216 atoms): 57 s on 16 vCPUs (AMD EPYC).", "RPBE single point on the perfect supercell in our DFT code (216 atoms): 57 s on 16 vCPUs (AMD EPYC).", "r²SCAN stresses of the perfect crystal, for its volume, in our DFT code (1 atoms): 8 s on 8 vCPUs (AMD EPYC)."]}